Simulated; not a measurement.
{"formula": "CaMg3SiN4", "space_group": "I4_1/a", "property": "vacancy", "of": {"defect": "Mg vacancy", "site": ["Mg", "16f", 0.0155, 0.0886, 0.0605], "charge": 0}, "method": {"name": "r²SCAN supercell, relaxed in a fixed cell", "program": "dft", "known_error": "In 25 pure metals the vacancy's energy was 0.3 eV from the measured one on average and up to 1.1 eV off, and five vacancies other than O's in compounds with a gap were 0.2 to 1.1 eV too low; no alloy or metallic compound was checked, and of magnetic compounds only two oxides, whose O vacancies were 0.3 and 0.9 eV too high."}, "notes": ["It is in a supercell of 72 atoms that repeats every 10.5 Å.", "In the compound the chemical potential of Mg is at most its element's, and wherever it is lower, the vacancy costs less by as much.", "Only the neutral defect was calculated, though in a crystal with a gap a charged one may cost less.", "An element's sites are numbered in the order in which the structure lists them.", "The remaining notes are on the crystal's structure and ground state.", "The gap in r²SCAN is typically 20 to 30% too narrow, by our tests."], "caution": "Some of these results are doubtful; see the notes after them.", "values": {"formation_energy_with_its_atom_put_in_its_element_eV": 5.06, "the_same_with_no_atom_moved_eV": 6.0, "element_as": "hcp Mg (space group P6_3/mmc)", "change_of_net_moment_muB": 2.0}, "structure": {"origin_choice": 2, "cell": {"a": 11.376, "c": 13.413}, "sites": [["Ca", "16f", 0.2255, 0.0148, 0.4037], ["Mg", "16f", 0.0067, 0.3841, 0.3221], ["Mg", "16f", 0.0155, 0.0886, 0.0605], ["Mg", "16f", 0.0294, 0.094, 0.5612], ["Si", "16f", 0.0399, 0.0693, 0.8032], ["N", "16f", 0.0398, 0.3992, 0.9137], ["N", "16f", 0.0539, 0.4289, 0.699], ["N", "16f", 0.0877, 0.4226, 0.1843], ["N", "16f", 0.0992, 0.42, 0.4537]], "relaxed_in": "r²SCAN", "starting_structure": "a measured one from the Crystallography Open Database"}, "ground_state": {"method": "r²SCAN", "program": "dft", "energy_above_hull_meV_per_atom": 0, "magnetic_order": "none"}, "notes_on_the_results": {"notes": ["Those differ slightly, which adds to the error of any difference between the runs, and can by itself fail a check.", "Of the sites that DFT relaxed, the cheapest is Mg2.", "Relaxing moves the nearest atoms: 4 N by between 0.02 Å inwards and 0.25 Å outwards.", "The crystal's gap in r²SCAN is 3.09 eV, and the vacancy leaves 2.0 empty states in it, about 0.6 eV above the valence band.", "Many real oxides, nitrides and halides trap a hole on one or two anions beside a cation's vacancy, and a functional without exact exchange tends to spread it. So such a vacancy's empty levels may lie much deeper in the gap, and nothing here shows that it is a shallow acceptor.", "A learned potential (PET-OMat) gave DFT its first guesses, and found no other low minimum by pushing the atoms around this vacancy. From the undistorted crystal, DFT reached the same energy. 12 further starting structures for DFT had a new bond between two of the vacancy's anions. Those gave no clearly lower form. Also relaxed: Mg3, 0.47 eV higher (its largest move is N's 0.25 Å); Mg1, 0.72 eV higher (its largest move is Ca's 0.19 Å)."]}, "run_times": {"this_property": ["The learned potential PET-OMat, relaxations of a supercell with a vacancy (71 atoms, 3 defect positions): 1.8 min on 16 vCPUs (AMD EPYC).", "r²SCAN relaxation in a fixed cell, 33 runs (2×2×2 k-mesh): from 21 s (71 atoms, 5 steps) to 2.9 min (71 atoms, spin-polarised, 12 steps) on 16 vCPUs, summing to 43 min.", "r²SCAN single point, 56 runs: from 9 s (72 atoms, 16 k-points) to 85 s (71 atoms, 16 k-points, spin-polarised) on 16 vCPUs, summing to 40 min.", "r²SCAN single point (72 atoms, 2×2×2 k-mesh): 20 s on 4 vCPUs (Intel Xeon).", "r²SCAN single point, 13 runs (71 atoms, 2×2×2 k-mesh, spin-polarised): 37 s to 2.0 min each on 16 vCPUs, summing to 22 min.", "Together these used 28 vCPU-hours.", "Its runs, timed or not, include those on the perfect crystal, but not any shared ones behind its element's energy."]}}